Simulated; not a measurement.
{"formula": "HfCuGa", "space_group": "P6_3mc", "property": "electric field gradients and quadrupole couplings", "method": {"name": "r²SCAN", "program": "dft", "known_error": "In our tests on 74 crystals, 83 quadrupole couplings of various elements lay typically 10% from the measured ones, and within 25% four times in five, though small ones can be far off."}, "notes": ["The gradients are for atoms at rest. Vzz is the tensor's principal value of largest size. A coupling is the size of eQVzz/h, for the isotope's tabulated quadrupole moment Q (Stone, IAEA, INDC(NDS)-0833, 2021).", "Spin–orbit coupling is left out, which can move the gradients at and beside Hf. In our tests it moved some heavy elements' by next to nothing, and Bi's in Bi₂Se₃ by over half."], "caution": "Some of these results are doubtful; see the notes after them.", "values": {"sites": {"Hf": {"Vzz_1e21_V_per_m2": -19.6, "asymmetry": 0.0, "isotope": "177Hf", "quadrupole_coupling_size_MHz": 1595, "highest_NQR_line_MHz": 342}, "Cu": {"Vzz_1e21_V_per_m2": 0.52, "asymmetry": 0.0, "Vzz_axis": "along c (towards a neighbouring Ga)", "isotope": "63Cu", "quadrupole_coupling_size_MHz": 2.75, "highest_NQR_line_MHz": 1.37}, "Ga": {"Vzz_1e21_V_per_m2": 5.6, "asymmetry": 0.0, "isotope": "69Ga", "quadrupole_coupling_size_MHz": 23.2, "highest_NQR_line_MHz": 11.6}}}, "structure": {"cell": {"a": 4.157, "c": 6.454}, "sites": [["Hf", "2a", 0, 0, 0], ["Cu", "2b", "1/3", "2/3", 0.1909], ["Ga", "2b", "1/3", "2/3", 0.7729]], "relaxed_in": "r²SCAN", "starting_structure": "a calculated one from the Alexandria database"}, "ground_state": {"method": "r²SCAN", "program": "dft", "energy_above_hull_meV_per_atom": 0, "magnetic_order": "none"}, "notes_on_the_results": {"notes": ["At Cu, a coarser mesh of k-points changes the gradient by 6%.", "By Löwdin's projections, Cu's d orbitals hold 9.63 electrons, and dxy + dx²−y² − (dxz + dyz)/2 − dz² is −0.05, with z along the axis of Vzz. These counts move charge from anions to cations, so they compare only between sites with like neighbours, and to about 0.03 electron. A positive imbalance makes Vzz more positive, but uneven p orbitals, which aren't counted, often outweigh it.", "At Hf and Ga, a coarser mesh of k-points may change the gradient by up to a quarter, or by 0.04 × 10²¹ V/m² where it is small."]}, "run_times": {"this_property": ["r²SCAN single point with electric field gradients (6 atoms, 5,200 k-points): 23 s on 16 vCPUs (AMD EPYC).", "r²SCAN single point with electric field gradients (6 atoms, 2,250 k-points): 41 s on 4 vCPUs (AMD EPYC).", "r²SCAN single point (6 atoms, 1,152 k-points): 35 s on 4 vCPUs (AMD EPYC).", "Together these used 11 vCPU-minutes."]}}